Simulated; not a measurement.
{"formula": "TlAlSn2F8", "space_group": "P-1", "property": "band gap", "method": {"name": "HSE06, without phonons or spin–orbit coupling, but for the values that name the coupling", "program": "dft", "known_error": "In our tests on ten halides of Tl or Pb, HSE06 without spin–orbit coupling missed the measured gap by 0.3 eV on average, either way."}, "notes": ["HSE06's band edges were sought on its k-mesh, at points where the ground state's bands lie at or near their edges, and where its own levels pointed to a narrower gap. So a place that symmetry doesn't fix is usually taken from those bands, and is only rough.", "The change that spin–orbit coupling makes to the gap is from HSE06 made self-consistent with it.", "In our tests on five halides of Tl or Pb, HSE06's gap with the coupling was 0.4 to 1.0 eV narrower than the measured one.", "Coordinates of k are in the reciprocal axes of the conventional cell."], "caution": "The crystal's structure or ground state is in some doubt; see the notes after the results.", "values": {"band_gap_eV": 4.25, "gap_type": "indirect", "valence_top_at": "near k = (0.07, −0.22, 0.03)", "conduction_bottom_at": "zone-boundary point k = (0.5, 0.5, 0.5)", "least_direct_gap_eV": 4.43, "least_direct_gap_at": "zone-boundary point k = (0.5, −0.5, 0)", "band_gap_with_spin_orbit_eV": 4.08, "least_direct_gap_with_spin_orbit_eV": 4.27}, "structure": {"cell": {"a": 4.925, "b": 6.454, "c": 7.395, "alpha": 67.69, "beta": 63.18, "gamma": 83.08}, "sites": [["Tl", "1a", 0, 0, 0], ["Al", "1b", 0, 0, 0.5], ["Sn", "2i", 0.4896, 0.4348, 0.2602], ["F", "2i", -0.0288, 0.7688, 0.4294], ["F", "2i", 0.3453, 0.1283, 0.2499], ["F", "2i", 0.2234, 0.8427, 0.6396], ["F", "2i", 0.2151, 0.5616, 0.0652]], "relaxed_in": "r²SCAN", "starting_structure": "a calculated one from the Alexandria database"}, "ground_state": {"method": "r²SCAN", "program": "dft", "energy_above_hull_meV_per_atom": 20, "band_gap_eV": 3.57, "band_gap_with_spin_orbit_eV": 3.38, "magnetic_order": "none"}, "notes_on_the_results": {"notes": ["The remaining notes are on the crystal's structure and ground state.", "The crystal's relaxation moved far from the starting structure."]}, "run_times": {"this_property": ["HSE06 single point with band energies, 2 runs (12 atoms, 36 k-points): 16 s (bands at 4 k-points) and 18 s (bands at 7 k-points) on 16 vCPUs (Intel Xeon).", "HSE06+SOC single point with band energies (12 atoms, 36 k-points, bands at 4 k-points): 1.9 min on 16 vCPUs (Intel Xeon).", "Together these used 40 vCPU-minutes."]}}